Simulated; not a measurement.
{"formula": "Mg2NiRh5B2", "space_group": "P4/mbm", "property": "dilute substitutional solute", "of": {"solute": "Co"}, "method": {"name": "r²SCAN supercell, relaxed in a fixed cell and corrected for its strain", "program": "dft", "known_error": "In pure non-magnetic metals, plain r²SCAN missed 22 measured heats of solution by 0.13 eV on average and up to 0.5, 32 changes of volume by 0.6 Å³ and up to 3.8, with transition metals' the worst, and 18 bindings with a vacancy by 0.07 eV and up to 0.2, and all three heats at saturation were 0.3 to 0.7 eV too high; no compound was checked; no magnet was checked in this functional."}, "notes": ["An element's sites are numbered in the order in which the structure lists them.", "The remaining notes are on the crystal's structure and ground state.", "r²SCAN can give a metal moments that are too large, or that the real one lacks, and can choose the wrong order."], "values": {"replaces": "Ni", "heat_of_solution_from_its_element_eV": -0.61, "chemical_potential_of_the_replaced_atom_for_that_heat_from_its_element_eV": -0.33, "heat_of_solution_at_saturation_eV": -0.11, "change_of_volume_Å3_per_solute_atom": 1.1, "solute_moment_μB": 2.3}, "structure": {"cell": {"a": 9.284, "c": 2.889}, "sites": [["Mg", "4g", 0.1763, 0.6763, 0], ["Ni", "2a", 0, 0, 0], ["Rh", "2c", 0, 0.5, 0.5], ["Rh", "8j", 0.0708, 0.2142, 0.5], ["B", "4g", 0.3728, 0.8728, 0]], "relaxed_in": "r²SCAN", "starting_structure": "a calculated one from the Materials Cloud three-dimensional crystals database, as copied in the data set Massive Atomic Diversity"}, "ground_state": {"method": "r²SCAN", "program": "dft", "energy_above_hull_meV_per_atom": 0, "magnetic_order": "ferromagnetic"}, "notes_on_the_results": {"notes": ["One atom of Co took the place of one of Ni or Mg or Rh or B in a ferromagnetic supercell of 80 atoms that repeats every 10.9 Å, and the atoms were relaxed in the fixed cell. Each of five unlike sites was calculated.", "Its heat of solution on Ni is −0.61 eV, counted from ferromagnetic fcc Co (space group Fm-3m, lower in r²SCAN than its usual form), so dissolving it gives off heat. That is for the growth of the host that favours the solute most, with a chemical potential, counted from the element at 0 K, of −0.33 eV for Ni, in equilibrium with elemental Rh, solid Mg₂Rh₅B₃ (structure by analogy) and solid Mg₃Rh₅B₂ from the Materials Project. The heat would be 0.36 eV on Mg, 0.63 eV on Rh1, 0.69 eV on Rh2 and 1.98 eV on B, in the growth that favours each. So those differences needn't be site preferences. The Co prefers the site of Ni to that of Mg by 1.14 eV where the host is grown poorest in Ni, the site of Ni to that of Mg by 0.65 eV where it is poorest in Mg, the site of Ni to that of Rh1 by 1.00 eV where it is poorest in Rh, and the site of Ni to that of Rh1 by 1.13 eV where it is poorest in B. At saturation the heat on Ni is −0.11 eV, with chemical potentials, counted from the elements at 0 K, of −0.50 eV for Co and −0.33 eV for Ni, in equilibrium with solid Mg₂CoRh₅B₂ from Alexandria. That heat depends on how stable solid Mg₂CoRh₅B₂ really is, for which only a predicted structure was used. With little or no cost even then, it may dissolve far beyond the dilute limit, or form a compound that isn't listed. r²SCAN puts the magnetic metal Co too low in energy beside many of its compounds, so a heat that is counted from it may be some tenths of an eV too high, above all where the solute loses its moment.", "With the Co on Ni, relaxing moves the nearest atoms: 8 Rh by 0.01 Å outwards; 2 Ni by 0.02 Å inwards. The Co stays on the site, and as nearest neighbours has 8 Rh at 2.55 Å and 2 Ni at 2.87 Å. By the cell's stress and the host's bulk modulus, each atom of Co would swell the crystal by 1.1 Å³, or 9% of a mean atom's volume. The Co has a moment of 2.33 μB, along the host's. It changes the crystal's net moment by +1.85 μB.", "On Mg the Co would change the volume by −2.4 Å³, has a moment of 2.31 μB along the host's, and has 3 B at 2.50 to 2.89 Å, 10 Rh at 2.72 to 2.87 Å and 2 Mg at 2.84 Å. On Rh1 it would change the volume by −3.6 Å³, has a moment of 0.76 μB along the host's, and has 4 B at 2.14 Å. On Rh2 it would change the volume by −2.2 Å³, has a moment of 1.52 μB along the host's, and has 2 B at 2.11 Å and 2 Ni at 2.43 Å. On B it would change the volume by +11.0 Å³, has a moment of 2.16 μB along the host's, and has 6 Rh at 2.30 to 2.42 Å and 1 Mg at 2.50 Å.", "No site between the atoms was calculated. Each cell was relaxed again after the Co had been pushed 0.3 Å off its place, so that no symmetry could hold it. That gained no more than 0.02 eV. A lower form may still have been missed. Zero-point motion and the entropy of vibrations are left out."]}, "run_times": {"this_property": ["Choice of a supercell: 2 s on 16 vCPUs (Intel Xeon).", "r²SCAN single point, 22 runs (spin-polarised): from 32 s (20 atoms, 768 k-points) to 22 min (80 atoms, 3×3×3 k-mesh) on 16 vCPUs, summing to 1.7 h.", "r²SCAN single point, 2 runs (80 atoms, 192 k-points, spin-polarised): 28 to 32 min each on 32 vCPUs (Intel Xeon).", "r²SCAN relaxation in a fixed cell, 17 runs (80 atoms, 3×3×3 k-mesh, spin-polarised): from 75 s (4 steps) to 20 min (7 steps) on 16 vCPUs, summing to 2.1 h.", "Together these used 92 vCPU-hours.", "Its runs, timed or not, include those on the perfect crystal, but not any shared ones behind its elements' energies and its competing phases."]}}